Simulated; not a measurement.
{"formula": "Sc2Zr3Al3", "space_group": "Pm", "property": "altermagnetism and spin splitting", "method": {"name": "r²SCAN", "program": "dft", "known_error": "Its classing of a given order agreed with a second analysis for all 137 antiferromagnets in our tests, so it is as sure as the calculated order and structure."}, "notes": ["The remaining notes are on the crystal's structure and ground state.", "r²SCAN can give a metal moments that are too large, or that the real one lacks, and can choose the wrong order."], "values": {"is_altermagnet": false, "largest_spin_moment_within_a_sphere_μB": 0.63}, "structure": {"cell": {"a": 5.946, "b": 4.886, "c": 6.021, "beta": 110.35}, "sites": [["Sc", "1a", 0, 0, 0], ["Sc", "1b", 0.2492, 0.5, 0.7594], ["Zr", "1a", 0.4792, 0, 0.4928], ["Zr", "1a", 0.9619, 0, 0.4821], ["Zr", "1b", 0.6924, 0.5, 0.2438], ["Al", "1a", 0.5002, 0, -0.0017], ["Al", "1b", 0.1863, 0.5, 0.2591], ["Al", "1b", 0.7559, 0.5, 0.747]], "relaxed_in": "r²SCAN", "starting_structure": "a calculated one from the Open Quantum Materials Database"}, "ground_state": {"method": "r²SCAN", "program": "dft", "energy_above_hull_meV_per_atom": 98, "magnetic_order": "antiferromagnetic"}, "notes_on_the_results": {"notes": ["In the calculated order, spins are parallel out to 4.89 Å, and opposed in all of the Zr2–Zr2 pairs at 5.95 Å and in none at 6.02 Å. An element's sites are numbered as they come in the structure. The real crystal's pattern can be another.", "It isn't an altermagnet, since a translation takes one spin's atoms to the other's, which makes the two spins' bands the same at every k-point. None of the orders that were searched is one."]}}